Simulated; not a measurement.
{"formula": "CoPd5Se12", "space_group": "C2/m", "property": "relaxed structure and formation energy", "method": {"name": "r²SCAN+rVV10", "program": "dft", "known_error": "On layered crystals in our tests, it missed measured formation enthalpies by 0.08 eV per atom and volumes by 1.9% on average. Its competing phases and elements may have used any of our builds. Put on one zero, their energies agreed within 0.13 meV per atom in nine of ten, but about one magnetic run in fifty ended in another state."}, "notes": ["A learned potential took the relaxation's first steps, and DFT finished it. No distortion of lower symmetry was looked for, except any that an order of spins or orbitals brings, so the crystal may be unstable against one.", "The hull is built from a list of measured and predicted phases of these elements, in the same method. Most of those were relaxed by a learned potential and then loosely by DFT, which in a few left the potential's cell as it was.", "In our tests the cohesive energies of 22 transition metals missed by 0.4 eV per atom on average, and a compound carries its elements' errors in proportion.", "The states at the Fermi level are averaged over about 0.1 eV.", "A label such as Pd1 counts that element's sites, in the structure's order.", "Our list of phases has no other structure of this formula, so none was compared."], "values": {"formation_energy_eV_per_atom": -0.309, "energy_above_hull_meV_per_atom": 21, "cohesive_energy_eV_per_atom": 3.62, "band_gap_eV": 0.0, "states_at_fermi_level_per_eV_per_atom": 0.17, "unenhanced_sommerfeld_coefficient_mJ_per_K2_per_mol_of_atoms": 0.39, "density_g_per_cm3": 6.93, "volume_Å3_per_atom": 20.47, "magnetic_order": "none", "dimensions_of_bonding": 2, "is_polar": false, "nearest_neighbours_Å": {"Co–Se": 2.38, "Pd–Se": 2.5}, "neighbours": {"Co": "6 Se at 2.38 Å [CoSe₆ octahedron, angles 85 to 95°]", "Pd1, Pd2 and Pd3": "6 Se at 2.50 to 2.51 Å [PdSe₆ octahedron, angles 80 to 97°]", "Se1 and Se4": "3 Pd at 2.50 to 2.51 Å", "Se2 and Se3": "1 Co at 2.38 Å and 2 Pd at 2.51 Å"}, "shortest_distances_of_other_pairs_Å": {"Pd–Pd": 3.67, "Co–Pd": 3.68}, "lowest_mixture_of_other_formulas": [{"formula": "PdSe2", "space_group": "P-3m1", "share_of_atoms": 0.833, "formation_energy_eV_per_atom": -0.323, "structure_is_by_analogy": true}, {"formula": "CoSe2", "space_group": "Pnnm", "share_of_atoms": 0.167, "formation_energy_eV_per_atom": -0.363, "structure_is_from": "the Materials Project"}], "energy_above_that_mixture_meV_per_atom": 21}, "structure": {"cell": {"a": 6.374, "b": 11.039, "c": 10.686, "beta": 101.41}, "sites": [["Co", "2a", 0, 0, 0], ["Pd", "2d", 0, 0.5, 0.5], ["Pd", "4g", 0, 0.3334, 0], ["Pd", "4h", 0, 0.1663, 0.5], ["Se", "4i", 0.209, 0, 0.6276], ["Se", "4i", 0.3571, 0, 0.1192], ["Se", "8j", 0.1193, 0.1587, 0.8808], ["Se", "8j", 0.2087, 0.3333, 0.6267]], "relaxed_in": "r²SCAN+rVV10", "before_relaxation": {"source": "a calculated one from the Alexandria database", "space_group": "C2/m", "cell": {"a": 6.478, "b": 11.231, "c": 10.756, "beta": 101.64}, "sites": [["Co", "2a", 0, 0, 0], ["Pd", "2d", 0, 0.5, 0.5], ["Pd", "4g", 0, 0.3333, 0], ["Pd", "4h", 0, 0.1664, 0.5], ["Se", "4i", 0.2083, 0, 0.6261], ["Se", "4i", 0.3553, 0, 0.1174], ["Se", "8j", 0.1183, 0.1578, 0.8827], ["Se", "8j", 0.2085, 0.3334, 0.6252]]}}, "notes_on_the_results": {"notes": ["Through its 6 Se, Co shares edges with 6 Pd. Through their 6 Se, Pd1 and Pd3 each share edges with 6 Pd. Through its 6 Se, Pd2 shares edges with 3 Co and 3 Pd.", "The strongest bonds, judged by their lengths, form layers, and the shortest contact between those is Se–Se at 3.37 Å.", "The formation energy is relative to ferromagnetic fcc Co (lower in r²SCAN+rVV10 than its usual form), fcc Pd (ferromagnetic in r²SCAN+rVV10, unlike the real metal; the moments lower that metal by about 10 meV per Pd atom) and trigonal Se.", "The PdSe₂ in the mixture lies 9 meV per atom below a measured form, which is in space group Pbca (COD 1539273).", "No lower state came from starting with parallel or opposed spins."]}, "run_times": {"relaxation_and_ground_state": ["The learned potential PET-OMat, first guess at the structure, which DFT may not use (18 atoms): 11 s on 4 vCPUs (AMD EPYC).", "r²SCAN+rVV10 single point (18 atoms, 24 k-points, spin-polarised): 43 s on 4 vCPUs (Intel Xeon).", "r²SCAN+rVV10 single point, 9 runs (light settings): from 11 s (18 atoms, 108 k-points) to 2.2 min (36 atoms, 48 k-points, spin-polarised) on 16 vCPUs (Intel Xeon), summing to 8.2 min.", "r²SCAN+rVV10 relaxation, 2 runs (18 atoms): 36 s (120 k-points, 7 steps) and 45 s (288 k-points, 5 steps) on 16 vCPUs (Intel Xeon).", "r²SCAN+rVV10 single point with band energies (18 atoms, 135 k-points, bands at 172 k-points): 34 s on 16 vCPUs (Intel Xeon).", "Together these used 2.8 vCPU-hours."]}}